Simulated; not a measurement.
{"film": "amorphous Ga₂O₃", "defect": "an oxygen vacancy", "method": "Plane-wave PAW DFT in VASP 6.6.1, with the potentials In_d, Ga_d_GW, Zn, O and H, at 450 eV, in a periodic amorphous cell of about 72 metal atoms, made self-consistent at the one k-point (¼, ¼, ¼). Each run begins with a rough one in PBEsol, which in a charged cell gives a BRMIX warning, as it starts from neutral atoms. Every run is a single point at a structure that r²SCAN relaxed in our DFT code, in a cell that a learned potential had quenched. A defect's structure is a minimum from a search about one site. It needn't be the lowest there, nor its charge the stable one. The cell has one defect for about 100 O, and a uniform background cancels any charge. Its O are matched to the perfect film's by the least movement, which also names any vacant site, and a distance from the defect is from the nearest of that site and its H. r²SCAN and LAK are meta-GGAs, and HSE06 is a screened hybrid. A quadrupole coupling, as NMR sees it, is C_Q = eQV_zz/h, where V_zz is the largest principal value in size of the electric field gradient at the nucleus, with the atoms at rest and no spin. η is that tensor's asymmetry, from 0 to 1, and near 1 the sign of C_Q means little. Q is 2.85783 for ²H, −25.58 for ¹⁷O, 772 for ¹¹⁵In, 107 for ⁷¹Ga and 122 for ⁶⁷Zn, in mb (Pyykkö, Mol. Phys. 116, 1328, 2018), the last good to 8%. The cores are frozen, so their polarisation is left out. The atoms described are any H, any hydroxyl's O, the nearest metal to any H on metal and, where electrons are trapped, the nearby metal or pair of metals whose spheres gain most s electrons in r²SCAN. Beside an H, those must also match the metals that hold the electrons in our DFT code. If that leaves no O or no metal, the most changed one is added, which is that within 4 Å whose 1s level the defect moves most, up or down. In, Ga and Zn count as bonded to O within 2.65, 2.35 and 2.5 Å, and to H within 2.45, 2.2 and 2.25, and H to O within 1.3.", "film's_making": "The film is modelled by 8 cubic, periodic and stoichiometric cells of 180 atoms, with no surface and no hydrogen of their own. A learned potential cooled each from a melt, at 10 K/ps from 1,900 to 700 K, at no pressure. r²SCAN relaxed the cells to zero pressure, though a cube keeps a shear stress of about 1 GPa, and aged them: it put a vacancy (neutral, and +2) or a proton at each O, or a hydride beside each metal atom, relaxed, undid that and relaxed again, and kept any form that was over 0.04 eV lower with no O–O or metal–metal bond. A wider search can still find lower ones. A sputtered or ALD film isn't made so, and its structure may differ.", "known_errors": "Against PySCF's r²SCAN with all electrons in 11 small molecules, the gradients at In, Ga and Zn were on average 10 to 12% too small with the usual potentials, and 2 to 4% with semicore ones, which free the next s and p shells. With either they were about 4% too small at O, and 3% too large at H. In four cells of amorphous InGaZnO₄, semicore potentials raised In's by 10%, Ga's by 9% and Zn's by 4%. No value here is corrected for that. In five defects' cells with the usual potentials, a cutoff of 600 eV or four k-points moved an element's in r²SCAN by under 1% on average. No larger cell was tried, and no second code has repeated a film.", "lab_check": "Against seven measured couplings of Zn, Ga and O in crystalline oxides and hydroxides, r²SCAN's median miss was 20%, which misses our bar of 15%, LAK's 20% and HSE06's 18%. r²SCAN's were 20 to 26% too small at three Ga, 43% at the one Zn, and up to 17% too large at three O. With semicore potentials, which we tried afterwards, its median miss was 18%. We found none at In or H, or in a film.", "series": "Quadrupole couplings: oxygen vacancies in amorphous Ga₂O₃", "cell": {"name": "cell 6, site 126", "atoms_with_no_defect": "Ga72 O108", "side_Å": 12.91, "film's_density_g/cm³": 5.26}, "charge": "0", "metals_about_the_vacant_site_in_the_perfect_film": "Ga3", "atoms_within_4_Å_of_the_defect_or_described_below,_by_their_numbers_in_this_cell,_xyz_in_Å": "the vacant site: 0.00 0.00 0.00; Ga 49: 0.16 -0.26 1.36; Ga 45: 1.05 1.16 -0.54; O 118: 0.81 -0.30 -2.00; Ga 52: -0.45 -1.56 -1.67; O 78: -1.79 -0.29 1.83; O 168: -2.17 -1.18 -1.09; O 133: 0.55 -2.03 1.91; O 122: 0.53 2.78 0.65; Ga 60: -2.93 -0.22 0.38; O 136: 0.70 0.94 2.74; O 124: 0.57 -2.86 -0.87; O 163: 0.80 2.20 -2.09; O 148: -2.82 1.48 -0.34; O 123: 3.02 1.11 -0.53; Ga 28: 0.01 2.68 2.43; Ga 30: 0.03 -3.56 0.87; Ga 22: 0.77 0.59 -3.63; O 103: -1.89 -3.38 0.79; O 76: -1.86 2.54 2.45", "nuclei": [{"nucleus": "¹⁷O of atom 118", "is": "the most changed O within 4 Å", "neighbours_(and_how_many_O_each_metal_has)": "Ga at 1.81 Å (4 O), Ga at 1.86 Å (5 O), Ga at 2.08 Å (4 O)", "from_the_defect_Å": 2.18, "in_the_perfect_film": "Ga at 1.81 Å (4 O), Ga at 1.86 Å (5 O), Ga at 2.15 Å (5 O)", "moved_from_there_Å": 0.29, "in_the_perfect_film_in_r²SCAN": {"C_Q_MHz": 3.57, "η": 0.76}, "C_Q_MHz": {"r²SCAN": 4.12, "LAK": 3.86, "HSE06": 4.31}, "η": {"r²SCAN": 0.67, "LAK": 0.69, "HSE06": 0.68}}, {"nucleus": "⁷¹Ga of atom 49", "is": "a metal with a share of the trapped electrons", "neighbours": "O at 1.89, 1.91 and 2.00 Å; nearest metal Ga at 2.54 Å", "from_the_defect_Å": 1.4, "in_the_perfect_film": "O at 1.79, 1.82, 1.85 and 1.89 Å; nearest metal Ga at 3.03 Å", "moved_from_there_Å": 0.48, "s_electrons_gained_in_r²SCAN": 0.11, "in_the_perfect_film_in_r²SCAN": {"C_Q_MHz": 11.8, "η": 0.6}, "C_Q_MHz": {"r²SCAN": -23.7, "LAK": -25.3, "HSE06": -24.9}, "η": {"r²SCAN": 0.82, "LAK": 0.78, "HSE06": 0.8}}, {"nucleus": "⁷¹Ga of atom 45", "is": "a metal with a share of the trapped electrons", "neighbours": "O at 1.88, 1.97, 2.08 and 2.08 Å; nearest metal Ga at 2.54 Å", "from_the_defect_Å": 1.65, "in_the_perfect_film": "O at 1.82, 1.86, 1.92, 2.02 and 2.15 Å; nearest metal Ga at 3.06 Å", "moved_from_there_Å": 0.24, "s_electrons_gained_in_r²SCAN": 0.07, "in_the_perfect_film_in_r²SCAN": {"C_Q_MHz": -21.5, "η": 0.68}, "C_Q_MHz": {"r²SCAN": -27.2, "LAK": -28.5, "HSE06": -28.3}, "η": {"r²SCAN": 0.18, "LAK": 0.16, "HSE06": 0.17}}], "other_atoms_within_4_Å": {"columns": "the atom (and its neighbours), its distance from the defect in Å, C_Q in MHz in the perfect film in r²SCAN, the same here in r²SCAN, LAK and HSE06, and η here in r²SCAN", "rows": ["Ga 52 (4 O, was 5 O) 2.33 -11.8 14.1 14.2 14.5 0.84", "O 78 (Ga3) 2.58 5.72 5.82 5.53 5.97 0.21", "O 168 (Ga3) 2.70 6.30 6.71 6.33 6.88 0.27", "O 133 (Ga3) 2.84 4.64 4.96 4.61 5.14 0.26", "O 122 (Ga3) 2.90 5.92 5.35 4.95 5.57 0.34", "Ga 60 (4 O) 2.96 8.1 15.3 15.5 15.9 0.92", "O 136 (Ga3) 2.98 4.57 4.39 4.07 4.54 0.10", "O 124 (Ga3) 3.04 6.06 6.13 5.77 6.31 0.45", "O 163 (Ga3, was Ga2) 3.14 -4.63 4.88 4.49 5.10 0.84", "O 148 (Ga3) 3.20 5.43 5.04 4.66 5.23 0.50", "O 123 (Ga3) 3.26 6.31 6.19 5.84 6.36 0.11", "Ga 28 (4 O) 3.62 -21.7 -20.8 -21.0 -21.7 0.76", "Ga 30 (5 O) 3.66 19.0 19.8 19.8 20.5 0.55", "Ga 22 (5 O, was 4 O) 3.76 -18.9 -17.8 -18.0 -18.3 0.39", "O 103 (Ga3) 3.95 5.44 5.47 5.17 5.60 0.30", "O 76 (Ga3) 3.99 4.02 3.85 3.54 4.02 0.55"]}, "run_times": ["r²SCAN ground state, with core levels and field gradients, in VASP, 2 runs (179 to 180 atoms): 647 to 824 s each on 16 vCPUs (AMD EPYC, Intel Xeon).", "LAK ground state, with core levels and field gradients, in VASP (179 atoms): 1,154 s on 16 vCPUs (AMD EPYC).", "HSE06 ground state, with core levels and field gradients, in VASP (179 atoms): 2,889 s on 16 vCPUs (AMD EPYC)."]}